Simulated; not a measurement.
{"formula": "MgFe4Sn6", "space_group": "I-42m", "property": "Bader charges", "method": {"name": "r²SCAN, with Bader's analysis of the density", "program": "our DFT code", "known_error": "In our tests on over 100 crystals, our DFT code's and VASP's mean charges of an element differed by 0.01 e in the median, and by about 0.3 e at most, in perchlorates, where our DFT code's match a calculation with all the electrons."}, "notes": ["A Bader charge is not an oxidation state: in a salt it's usually smaller, and in an alloy it also counts how the atoms share the space.", "Our own script averages the atoms' charges, and gives any maximum of the density on a bond between two like atoms of a non-metal or metalloid to those atoms.", "Electrons between the atoms, as in an electride, count as an atom's unless the density has a maximum there.", "The values leave out spin–orbit coupling.", "The remaining notes are on the crystal's structure and ground state.", "r²SCAN puts the magnetic metals Cr, Fe and Co too low in energy beside many of their compounds, so one that has been made can seem unstable, most of all where that element is among its competing phases. r²SCAN puts grey tin, the reference for Sn, about 0.1 eV per atom too far below white tin, the metal (against the real difference in Mehl et al., arXiv:2010.07168). So a metal's formation energy can be about 0.1 eV too high for each Sn atom, as our fit to measured intermetallics also finds, with a wide scatter. That changes its energy above the hull only where elemental Sn is a competing phase.", "r²SCAN can give a metal moments that are too large, or that the real one lacks, and can choose the wrong order."], "caution": "The crystal's structure or ground state is in some doubt; see the notes after the results.", "values": {"mean_charges_e": {"Mg": 1.51, "Fe": -0.16, "Sn": -0.14}, "mean_basin_volumes_Å3": {"Mg": 8.0, "Fe": 14.3, "Sn": 25.5}}, "structure": {"cell": {"a": 6.72, "c": 9.66}, "sites": [["Mg", "2a", 0, 0, 0], ["Fe", "8i", 0.1601, 0.1601, 0.4343], ["Sn", "4c", 0, 0.5, 0], ["Sn", "8i", 0.1689, 0.1689, 0.7244]], "relaxed_in": "r²SCAN", "starting_structure": "a calculated one from the Open Quantum Materials Database"}, "ground_state": {"method": "r²SCAN", "program": "our DFT code", "energy_above_hull_meV_per_atom": 172, "magnetic_order": "antiferromagnetic"}, "notes_on_the_results": {"notes": ["The remaining notes are on the crystal's structure and ground state.", "In its magnetic order, a distortion strains the crystal by up to 0.3% and shifts atoms by up to 0.02 Å, which is averaged out in the structure that is given."]}, "run_times": {"this_property": ["Our DFT code, r²SCAN single point with Bader charges (22 atoms, 216 k-points, spin-polarised): 2.2 min on 16 vCPUs (AMD EPYC)."]}}